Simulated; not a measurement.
{"formula": "Ca6MgIn5", "space_group": "Cmmm", "property": "plasma frequency and Fermi velocity", "method": {"name": "r²SCAN", "program": "The DFT code and BoltzTraP2 26.3.1", "known_error": "In our tests on 28 metals, its plasma frequencies missed the measured ones by 13% in the median and were mostly too high, most of all in the magnets Fe and FeSn, at 1.7 and 2.6 times the measured."}, "notes": ["BoltzTraP2 interpolated the bands from 13617 irreducible k-points. The sums over the Fermi surface are at 300 K, without spin–orbit coupling. The plasma frequency is Drude's, unscreened. All electrons are taken to have one mean free path λ, which isn't calculated. Correlations that make electrons heavier are left out."], "structure": {"cell": {"a": 5.466, "b": 16.451, "c": 7.618}, "sites": [["Ca", "4k", 0, 0, 0.2572], ["Ca", "8n", 0, 0.3302, 0.2495], ["Mg", "2b", 0.5, 0, 0], ["In", "2c", 0.5, 0, 0.5], ["In", "4i", 0, 0.1579, 0], ["In", "4j", 0, 0.1659, 0.5]], "relaxed_in": "r²SCAN", "starting_structure": "a calculated one from the Alexandria database"}, "values": {"plasma_frequency_eV": 4.8, "rms_fermi_velocity_1e5_m_per_s": 7.42, "resistivity_times_mean_free_path_1e-16_ohm_m2": 16.7, "lowest_plasma_frequency_eV": 3.86, "highest_plasma_frequency_eV": 5.28, "resistivity_times_mean_free_path_along_best_axis_1e-16_ohm_m2": 13.8, "resistivity_times_mean_free_path_along_worst_axis_1e-16_ohm_m2": 24.5}, "ground_state": {"method": "r²SCAN", "program": "dft", "energy_above_hull_meV_per_atom": 4, "magnetic_order": "none"}, "notes_on_the_results": {"notes": ["The plasma frequency is 5.28 eV along a, 5.12 along b and 3.86 along c, with a root mean square of 4.80. On their own k-mesh, these sums have 0.46 states per eV and atom at the Fermi level.", "The resistivity times λ is 13.8 × 10⁻¹⁶ Ω m² along a, 15.1 along b and 24.5 along c, with a harmonic mean of 16.7."]}, "run_times": {"this_property": ["r²SCAN single point with band energies, 20 runs (12 atoms, 144 k-points): from 8 s (bands at 50 k-points) to 92 s (bands at 2,269 k-points) on 16 vCPUs (AMD EPYC), summing to 16 min.", "BoltzTraP2, band interpolation and Boltzmann transport, 5 runs (12 atoms, 8 bands): from 6 s (50 irreducible k-points) to 26 s (1,836 irreducible k-points) on 4 vCPUs (AMD EPYC), summing to 59 s.", "BoltzTraP2, band interpolation and Boltzmann transport, 2 runs (12 atoms, 8 bands): 75 s (4,836 irreducible k-points) and 17 min (13,617 irreducible k-points) on 32 vCPUs.", "Together these used 14 vCPU-hours."]}}